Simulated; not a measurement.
{"formula": "RbMgMnCl6", "space_group": "C2", "property": "effective masses", "method": {"name": "r²SCAN+U+rVV10 without spin–orbit coupling or phonons, as the bare bands' conductivity masses, averaged over each edge's carriers at 300 K", "program": "The DFT code and BoltzTraP2 26.3.1"}, "notes": ["A carrier's mass is the harmonic mean over directions.", "The distance to the next band is the least at one k-point, among the states within 0.1 eV of the edge.", "A density-of-states mass is that of one band with both spins which would hold as many carriers.", "The moments are held in their order, which a real crystal may have lost at 300 K. Another order, even of nearly the same energy, can halve or double a heavy mass.", "These masses can depend strongly on the U, and with the same U two codes differed by a quarter in one of our tests. Real carriers in such a crystal may hop as small polarons, which are left out.", "Coordinates of k are in the reciprocal axes of the conventional cell.", "The remaining notes are on the crystal's structure and ground state.", "In our tests on five chlorides and bromides, the gap in r²SCAN with a U was up to 1.5 eV too narrow.", "r²SCAN+U+rVV10 can choose the wrong magnetic order, or give one to a crystal that really has none."], "caution": "Some of these results are doubtful; see the notes after them.", "values": {"electron_mass_mₑ": 9.7, "electron_masses_by_direction_mₑ": {"along b": 6.1, "at 2° from [101]": 8.6, "at 4° from [10−1]": 34}, "electron_density_of_states_mass_mₑ": 6.8, "effective_density_of_conduction_states_at_300_K_per_cm3": 4.5e+20, "conduction_bottom_at": "near k = (0, 0.69, 0.5)", "distance_to_the_next_conduction_band_of_its_spin_eV": 4.99, "distance_to_the_conduction_bottom_of_the_other_spin_eV": 2.63, "hole_mass_mₑ": 11, "hole_masses_by_direction_mₑ": {"at 4° from a": 5.0, "along b": 17, "at 4° from the normal to the ab plane": 50}, "hole_density_of_states_mass_mₑ": 7.5, "effective_density_of_valence_states_at_300_K_per_cm3": 5.1e+20, "valence_top_at": "Γ", "distance_to_the_next_valence_band_of_its_spin_eV": 0.55, "distance_to_the_valence_top_of_the_other_spin_eV": 0.65}, "structure": {"cell": {"a": 6.524, "b": 10.646, "c": 7.269, "beta": 92.59}, "sites": [["Rb", "2a", 0, 0, 0], ["Mg", "2b", 0, 0.6712, 0.5], ["Mn", "2b", 0, 0.3265, 0.5], ["Cl", "4c", 0.131, 0.4854, 0.6881], ["Cl", "4c", 0.1767, 0.1776, 0.6801], ["Cl", "4c", 0.1896, 0.8093, 0.7087]], "relaxed_in": "r²SCAN+U+rVV10 (U = 1.7 eV on Mn)", "starting_structure": "a calculated one from the Alexandria database"}, "ground_state": {"method": "r²SCAN+U+rVV10", "program": "dft", "energy_above_hull_meV_per_atom": 48, "magnetic_order": "ferromagnetic", "kind_of_order_is_decided_in_this_method": false}, "notes_on_the_results": {"notes": ["The gap of these bands, 0.76 eV, is well under HSE06's, 1.85, but HSE06 can overstate the gaps of such compounds, so either may be the nearer.", "The remaining notes are on the crystal's structure and ground state.", "The magnetic order is undecided, since the lowest states are too close to rank with confidence."], "on_the_method": {"known_error": "We have no test on magnets or on bands as narrow as its electrons' and holes', whose masses depend strongly on the functional and the U, and whose real carriers often hop as small polarons."}}, "run_times": {"this_property": ["r²SCAN+U+rVV10 single point with band energies, 4 runs (9 atoms, 192 k-points, spin-polarised): from 33 s (bands at 320 k-points) to 64 s (bands at 298 k-points) on 16 vCPUs (Intel Xeon), summing to 3.4 min.", "BoltzTraP2, band interpolation and Boltzmann transport (9 atoms, 2 bands, 330 irreducible k-points): 2 s on 4 vCPUs (AMD EPYC).", "Together these used 54 vCPU-minutes."]}}